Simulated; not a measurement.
{"formula": "SrLaGa3O7", "space_group": "Cmm2", "property": "point defect", "of": {"defect": "F on O's site", "site": ["O", "4d", 0.1485, 0, 0.8119]}, "method": {"name": "r²SCAN supercell at one k-point, searched from several starting structures in PBEsol, corrected for its size, and set against HSE06's band edges", "program": "VASP 6.6.1, with our DFT code for the band edges and the permittivity, and pydefect 0.10.1 for the correction"}, "notes": ["The remaining notes are on the crystal's structure and ground state.", "The gap in r²SCAN is typically 20 to 30% too narrow, by our tests."], "caution": "Some of these results are doubtful; see the notes after them.", "values": {"host_band_gap_eV": 5.04, "stable_charges": null, "transition_levels": [{"charges": "+1/0", "above_valence_band_eV": null, "below_conduction_band_eV": null}, {"charges": "0/-1", "above_valence_band_eV": null, "below_conduction_band_eV": null}], "formation_energy_with_fermi_level_at_valence_band_top_eV": {"+1": -2.69, "0": null, "-1": 5.77}, "formation_energy_with_fermi_level_in_mid_gap_eV": -0.17, "growth_for_these_energies": {"favours_the_defect": "most", "chemical_potentials_from_elements_at_0_K_eV": {"F": -4.58, "O": -3.38}, "in_equilibrium_with": ["solid LaGaO₃ from the Materials Project", "solid SrF₂ from the Materials Project", "solid GaO from our own calculations"]}, "unpaired_electrons": {"+1": 0, "0": 1, "-1": 0}}, "structure": {"cell": {"a": 11.395, "b": 11.372, "c": 5.336}, "sites": [["Sr", "4e", 0, 0.1616, 0], ["La", "4d", 0.3364, 0, 0.0173], ["Ga", "4c", 0.25, 0.25, 0.51], ["Ga", "4d", 0.144, 0, 0.4751], ["Ga", "4e", 0, 0.3565, 0.5426], ["O", "2a", 0, 0, 0.3273], ["O", "2b", 0, 0.5, 0.7067], ["O", "4d", 0.1485, 0, 0.8119], ["O", "4e", 0, 0.3683, 0.205], ["O", "8f", 0.1264, 0.2918, 0.7114], ["O", "8f", 0.2158, 0.1241, 0.305]], "relaxed_in": "r²SCAN", "starting_structure": "a calculated one from the Alexandria database"}, "ground_state": {"method": "r²SCAN", "program": "our DFT code", "energy_above_hull_meV_per_atom": 0, "magnetic_order": "none"}, "notes_on_the_results": {"notes": ["Charges from +1 to −1 were calculated, in a supercell of 48 atoms whose images lie 9.7 Å apart. There, at one mean-value k-point, away from Γ, VASP relaxed twelve defect structures with PBEsol, and then, with r²SCAN, the best at each charge that the defect held. A relaxation stops, often at its first step in the second functional, once it is predicted to gain under 4 meV more in the first or 8 meV in the second, and that gain is counted. One that runs out of steps may have up to 50 meV left. The size correction (after Kumagai and Oba) uses a static permittivity of 9.1 to 14.4 by axis. Of three sites it is on the one that is lowest at a charge of +1, by 0.44 and 0.76 eV in PBEsol. Its other charges were started only there, and on another site its levels may differ. Of the six sites that O has, only three were calculated.", "Aligned by the mean electrostatic potential, HSE06's valence-band top lies 0.75 eV below r²SCAN's, and its conduction-band bottom 0.33 eV above r²SCAN's, whose gap is 3.97 eV with the supercell's settings. Unless it is said below, a deep level stays put while those edges move, so its depth changes by that edge's shift.", "The charges' crossing (+1/−1) lies 4.23 eV above the valence-band top.", "At a charge of +1, it has 1 Ga at 1.87 Å and 1 La at 2.61 Å, where O had 1 Ga at 1.80 Å, 1 La at 2.41 Å and 2 Sr at 2.69 Å (of which 2 Sr are now 2.90 Å away). At a charge of −1, it has 2 Sr at 2.41 Å, 2 Ga at 2.52 to 2.88 Å, 1 La at 2.53 Å and 3 O at 2.62 to 2.72 Å, where O had 1 Ga at 1.80 Å, 1 La at 2.41 Å and 2 Sr at 2.69 Å, and lies 0.7 Å off the site. At a charge of 0 the defect has the localised electron. 42% of its orbital is on one Ga, with 27% in all on two O and 12% on one F nearby. The Ga's 3 bonds to O, of 1.78 to 1.82 Å, lengthen by between 0.07 and 0.10 Å, and its bond to F, of 1.87 Å, lengthens by 0.35 Å. The Ga moves 0.28 Å relative to those neighbours.", "The following capture's numbers are only for information, and aren't settled, since the energy of one of its two charges isn't. At a charge of 0 the defect can capture a hole from the valence-band top, which frees 3.94 eV. The atoms then move, by 4.3 amu^½ Å in mass-weighted distance, and give 2.00 eV to phonons, so the emission peaks at 1.94 eV. Of that relaxation, 0.43 eV is the correction for the cell's size, mostly for the ions' polarisation beyond it. The motion and its forces are only those within the cell. By the forces that set off that motion, the phonons' mean energy is 41 meV, and so the Huang–Rhys factor is 49. That makes the band 0.68 eV wide at half its height in the cold, and 0.83 eV at 300 K. The two states' parabolas cross 0.47 eV up, which is the classical barrier to capture without light. Any error in HSE06's gap passes into these energies.", "At a charge of 0 the electron is loosely trapped. In our tests such ones came out up to 1.1 eV deeper than in HSE06, so that charge's energy and levels aren't settled.", "These numbers aren't settled, and are only for information. The charges that came out stable are +1, 0 and −1. With the Fermi level at the valence-band top, the formation energy came out at 1.25 eV at a charge of 0. A localised carrier's energy is from an orbital of the distorted cell without it, and moves with its band edge from r²SCAN to HSE06. Counted from the valence-band top, the runs put the level (+1/0) at 3.94 eV and the level (0/−1) at 4.52 eV.", "F₂ and O₂ are taken as no richer than at 1000 K and 1 bar, and all else is at 0 K. With the Fermi level less than 2.69 eV above the valence-band top its energy is below zero, so it would form until it had pushed the Fermi level back.", "Only the nearest neighbours are listed, so longer bonds may be left out. HSE06 often makes so wide a gap too narrow, by a few tenths of an eV or, in the widest, by over 2 eV, so levels may lie further from one edge or both than is given, and one just inside the true gap may be missed. The edges' error also passes into the formation energies of charged states, and of those with a shallow or localised carrier."], "on_the_method": {"known_error": "Twenty donors' levels were 0.15 eV from measured ones on average, but the seven deeper than 0.1 eV were 0.4 off and the worst 1.4; formation energies were 0.5 eV off for Schottky and Frenkel pairs, nearly all in halides, and a like calculation of neutral oxygen vacancies was 0.8 eV off."}}, "run_times": {"this_property": ["Our DFT code, r²SCAN single point (24 atoms, 24 k-points): 16 s on 4 vCPUs (AMD EPYC).", "Our DFT code, HSE06 single point with band energies (24 atoms, 16 k-points, bands at 1 k-point): 93 s on 16 vCPUs (AMD EPYC).", "Our DFT code, r²SCAN single point with band energies (24 atoms, 54 k-points, bands at 4 k-points): 26 s on 4 vCPUs (AMD EPYC).", "Our DFT code, r²SCAN DFPT Γ-point phonons, permittivity and Born charges with their ground state (24 atoms, 24 k-points, further k-points of its own for the field's response): 74 s on 16 vCPUs (AMD EPYC).", "pydefect, finite-size charge corrections, 14 runs: 2 s each on 4 vCPUs (Intel Xeon), summing to 28 s.", "Its runs, timed or not, include those on the perfect crystal, and any on an element, but not those behind its hull of competing phases."]}}